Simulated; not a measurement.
{"formula": "Zr6Ni20P13", "space_group": "P-6", "property": "electric field gradients and quadrupole couplings", "method": {"name": "r²SCAN", "program": "our DFT code", "known_error": "In our tests on 74 crystals, 83 quadrupole couplings of various elements lay typically 10% from the measured ones, and within 25% four times in five, though small ones can be far off."}, "notes": ["The gradients are for atoms at rest. Vzz is the tensor's principal value of largest size. A coupling is the size of eQVzz/h, for the isotope's tabulated quadrupole moment Q (Stone, IAEA, INDC(NDS)-0833, 2021). A site's number counts its element's sites in the structure's order."], "caution": "Some of these results are doubtful; see the notes after them.", "values": {"sites": {"Zr1": {"Vzz_1e21_V_per_m2": -2.38, "asymmetry": 0.69, "isotope": "91Zr", "quadrupole_coupling_size_MHz": 10.1, "highest_NQR_line_MHz": 2.82}, "Zr2": {"Vzz_1e21_V_per_m2": -1.53, "asymmetry": 0.96, "isotope": "91Zr", "quadrupole_coupling_size_MHz": 6.52, "highest_NQR_line_MHz": 1.73}, "Ni1": {"Vzz_1e21_V_per_m2": -3.23, "asymmetry": 0.0, "Vzz_axis": "along c", "isotope": "61Ni", "quadrupole_coupling_size_MHz": 12.6, "highest_NQR_line_MHz": 6.32}, "Ni2": {"Vzz_1e21_V_per_m2": -3.18, "asymmetry": 0.0, "Vzz_axis": "along c", "isotope": "61Ni", "quadrupole_coupling_size_MHz": 12.5, "highest_NQR_line_MHz": 6.23}, "Ni3": {"Vzz_1e21_V_per_m2": 2.15, "asymmetry": 0.04, "Vzz_axis": "at right angles to c", "isotope": "61Ni", "quadrupole_coupling_size_MHz": 8.43, "highest_NQR_line_MHz": 4.21}, "Ni4": {"Vzz_1e21_V_per_m2": 1.3, "asymmetry": 0.63, "Vzz_axis": "at right angles to c", "isotope": "61Ni", "quadrupole_coupling_size_MHz": 5.1, "highest_NQR_line_MHz": 2.71}, "Ni5": {"Vzz_1e21_V_per_m2": -1.18, "asymmetry": 0.22, "Vzz_axis": "at right angles to c", "isotope": "61Ni", "quadrupole_coupling_size_MHz": 4.63, "highest_NQR_line_MHz": 2.33}, "Ni6": {"Vzz_1e21_V_per_m2": 2.05, "asymmetry": 0.12, "Vzz_axis": "at right angles to c", "isotope": "61Ni", "quadrupole_coupling_size_MHz": 8.02, "highest_NQR_line_MHz": 4.02}, "Ni7": {"Vzz_1e21_V_per_m2": -1.64, "asymmetry": 0.87, "Vzz_axis": "along c", "isotope": "61Ni", "quadrupole_coupling_size_MHz": 6.43, "highest_NQR_line_MHz": 3.6}, "Ni8": {"Vzz_1e21_V_per_m2": -1.11, "asymmetry": 0.85, "Vzz_axis": "at right angles to c", "isotope": "61Ni", "quadrupole_coupling_size_MHz": 4.33, "highest_NQR_line_MHz": 2.41}, "P1": {"Vzz_1e21_V_per_m2": 4.87, "asymmetry": 0.0}, "P2": {"Vzz_1e21_V_per_m2": 0.96, "asymmetry": 0.39}, "P3": {"Vzz_1e21_V_per_m2": -2.2, "asymmetry": 0.38}, "P4": {"Vzz_1e21_V_per_m2": 0.84, "asymmetry": 0.69}, "P5": {"Vzz_1e21_V_per_m2": 0.46, "asymmetry": 0.46}}}, "structure": {"cell": {"a": 12.396, "c": 3.623}, "sites": [["Zr", "3j", 0.14, 0.5246, 0], ["Zr", "3k", 0.1926, 0.1421, 0.5], ["Ni", "1a", 0, 0, 0], ["Ni", "1d", "1/3", "2/3", 0.5], ["Ni", "3j", 0.1053, 0.7515, 0], ["Ni", "3j", 0.3428, 0.0891, 0], ["Ni", "3j", 0.562, 0.1349, 0], ["Ni", "3k", 0.0811, 0.3123, 0.5], ["Ni", "3k", 0.4155, 0.4051, 0.5], ["Ni", "3k", 0.5078, 0.2554, 0.5], ["P", "1e", "2/3", "1/3", 0], ["P", "3j", 0.0528, 0.1938, 0], ["P", "3j", 0.38, 0.2808, 0], ["P", "3k", 0.1933, 0.72, 0.5], ["P", "3k", 0.4344, 0.0489, 0.5]], "relaxed_in": "r²SCAN", "starting_structure": "a measured one from the Crystallography Open Database"}, "ground_state": {"method": "r²SCAN", "program": "our DFT code", "energy_above_hull_meV_per_atom": 0, "magnetic_order": "none"}, "notes_on_the_results": {"notes": ["At Ni8, a coarser mesh of k-points changes the gradient by 6%.", "By Löwdin's projections, Ni1's d orbitals hold 8.85 electrons, and dxy + dx²−y² − (dxz + dyz)/2 − dz² is −0.17, with z along the axis of Vzz; Ni2's d orbitals hold 8.85 electrons, and dxy + dx²−y² − (dxz + dyz)/2 − dz² is −0.18, with z along the axis of Vzz; Ni3's d orbitals hold 8.91 electrons, and dxy + dx²−y² − (dxz + dyz)/2 − dz² is +0.09, with z along the axis of Vzz. These counts move charge from anions to cations, so they compare only between sites with like neighbours, and to about 0.03 electron. A positive imbalance makes Vzz more positive, but uneven p orbitals, which aren't counted, often outweigh it.", "The gradient at Ni1, Ni2, Ni3, Ni4, Ni5, Ni6, Ni7 and Ni8 is less sure than the known error says. In our repeats of gradients over 0.3 × 10²¹ V/m² that passed our other checks, our DFT code's and VASP's sizes differed by over a quarter at 17 of 48 sites of Ni and 12 of 44 of Ir, against 4% of all others.", "At Zr1, Zr2, P1, P2, P3, P4 and P5, a coarser mesh of k-points may change the gradient by up to a quarter, or by 0.04 × 10²¹ V/m² where it is small.", "Where the asymmetry is near 1, Vzz's sign and axis say little."]}, "run_times": {"this_property": ["Our DFT code, r²SCAN single point with electric field gradients, 2 runs (39 atoms): 84 s (192 k-points) and 1.9 min (350 k-points) on 16 vCPUs (AMD EPYC).", "Our DFT code, r²SCAN single point (39 atoms, 224 k-points): 2.4 min on 16 vCPUs (AMD EPYC).", "Together these used 91 vCPU-minutes."]}}